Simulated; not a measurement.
{"formula": "NaInTeSe", "space_group": "Cc", "property": "band gap", "method": {"name": "HSE06, without phonons or spin–orbit coupling, but for the values that name the coupling", "program": "dft", "known_error": "In our tests on 150 semiconductors to which it gave 1 to 4 eV, HSE06 missed the measured gap by 0.3 eV on average, and was up to about 1 eV too narrow in ionic ones."}, "notes": ["The change that spin–orbit coupling makes to the gap is from HSE06 made self-consistent with it.", "In our tests on 16 gaps under 4 eV, HSE06 with the coupling was 0.2 eV narrower than measured on average, and it can be 1 eV narrower in an ionic crystal."], "caution": "The crystal's structure or ground state is in some doubt; see the notes after the results.", "values": {"band_gap_eV": 2.15, "gap_type": "direct", "valence_top_at": "Γ", "conduction_bottom_at": "Γ", "least_direct_gap_eV": 2.15, "band_gap_with_spin_orbit_eV": 2.0, "least_direct_gap_with_spin_orbit_eV": 2.0}, "structure": {"cell": {"a": 9.474, "b": 10.797, "c": 6.605, "beta": 131.98}, "sites": [["Na", "4a", 0, 0.1358, 0], ["In", "4a", -0.0093, 0.3844, 0.4117], ["Te", "4a", 0.1052, 0.1445, 0.6258], ["Se", "4a", 0.0889, 0.3975, 0.1284]], "relaxed_in": "r²SCAN+rVV10", "starting_structure": "a calculated one from the Open Quantum Materials Database"}, "ground_state": {"method": "r²SCAN+rVV10", "program": "dft", "energy_above_hull_meV_per_atom": 32, "band_gap_eV": 1.78, "band_gap_with_spin_orbit_eV": 1.67, "magnetic_order": "none"}, "notes_on_the_results": {"notes": ["The remaining notes are on the crystal's structure and ground state.", "The crystal's relaxation moved far from the starting structure."]}, "run_times": {"this_property": ["HSE06 single point with band energies, 2 runs (8 atoms): 13 s (16 k-points, bands at 1 k-point) and 31 s (48 k-points, bands at 3 k-points) on 16 vCPUs (Intel Xeon).", "HSE06+SOC single point with band energies (8 atoms, 16 k-points, bands at 1 k-point): 2.6 min on 16 vCPUs (Intel Xeon).", "Together these used 53 vCPU-minutes."]}}